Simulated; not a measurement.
{"material": "amorphous PTaO₅ on 4H-SiC", "family": "amorphous insulators on GaN and silicon carbide", "design": {"channel": "4H-SiC", "host": "P", "guest": "Ta", "share": 0.5, "nitrogen": 0}, "what": "one periodic stack of amorphous PTaO₅ and 4H-SiC(0001), with two interfaces", "formula": "Ta14C120H24O82P14Si120", "method": "Quenched from the melt with the learned potential PET-MAD, and partly relaxed in r²SCAN with the channel's inner planes held. The barriers use this stack's line-up, HSE06 edges for the channel, and dielectric-dependent PBE0 edges for the vibrating glass. The channel is two mirrored halves, whose backs are capped with hydrogen and face each other across a gap.", "check_against_measurements": {"summary": "Barriers for holes were compared with 18 photoemission values from three groups, mostly of simple oxides on GaN. A change of insulator within one group's values was 0.63 eV off, against 1.03 eV for predicting no change, but among the metal oxides alone it was hardly better than predicting no change. Barriers for electrons failed the same check (1.6 eV off, no better than no change), and oxynitrides, the interface's own dipole and the other properties are unchecked.", "properties": {"barrier for holes": {"bar": "missed, with an error in a change of 0.63 eV, where 0.5 was allowed and predicting no change gives 1.03", "least_change_taken_as_resolved": "0.65 eV"}}, "failed": {"barrier for electrons": "an error in a change of 1.63 eV, against a bar of 0.50 and 1.60 for predicting no change"}}, "known_limit": "Against 12 measured cases on GaN and SiC, ten of this method's conduction edges were within about 0.8 eV, as often high as low. MgO's was about 3 eV too low, and that of an oxide of Al and Ti 1.5 eV too high. So a change in the barrier for electrons between insulators was no better than predicting none.", "caveats": ["By our own rule, a cell is partly crystallised if its cations' strongest Bragg peak is over half a perfect crystal's. Glassy ones have 0.15 to 0.4 of it, and some lie between.", "The hybrid's gaps of these glasses can miss those of real films by about 2 eV either way. Silica's is 9.9 eV against a measured 8.9 (Afanas'ev and Stesmans, 2000), and MgO's barriers on GaN are 2.3 eV for holes and 0.1 for electrons, against a measured 1.2 and 2.8 (Supardan and colleagues, 2019)."], "quench_ps": 13.8, "partly_crystallised": false, "strongest_bragg_peak_of_the_cations": 0.218, "barriers_ev": {"electrons": 1.717, "holes": 1.551}, "r2scan_gap_at_one_k_point_ev": 2.482, "largest_force_left_ev_angstrom": 0.107, "structure_from_learned_potential": {"lattice_angstrom": [[9.228, 5.328, 0.0], [-9.228, 5.328, 0.0], [0.0, 0.0, 45.822]], "sites_fractional": [["Si", 0.0042, 0.5039, 0.598], ["Si", 0.1662, 0.8358, 0.5959], ["Si", 0.0014, 0.9992, 0.598], ["Si", 0.1709, 0.3439, 0.5989], ["Si", 0.3336, 0.6704, 0.5985], ["Si", 0.3366, 0.173, 0.5971], ["Si", 0.5003, 0.506, 0.5981], ["Si", 0.6644, 0.8312, 0.6008], ["Si", 0.5018, 0.0116, 0.6], ["Si", 0.666, 0.3383, 0.5966], ["Si", 0.8373, 0.6727, 0.5968], ["Si", 0.8412, 0.1713, 0.5988], ["C", 0.1683, 0.6708, 0.5837], ["C", 0.3347, 0.0042, 0.5845], ["C", 0.1671, 0.1707, 0.5862], ["C", 0.3358, 0.5059, 0.5835], ["C", 0.5019, 0.8416, 0.5868], ["C", 0.5004, 0.3385, 0.5834], ["C", 0.6691, 0.6699, 0.5845], ["C", 0.8335, 0.9996, 0.5861], ["C", 0.671, 0.1712, 0.5855], ["C", 0.835, 0.5036, 0.5852], ["C", 0.0015, 0.8367, 0.5824], ["C", 0.0022, 0.3367, 0.584], ["Si", 0.1671, 0.667, 0.5429], ["Si", 0.3339, 0.0004, 0.543], ["Si", 0.1666, 0.1675, 0.5436], ["Si", 0.3336, 0.501, 0.543], ["Si", 0.5005, 0.8352, 0.5442], ["Si", 0.4998, 0.3345, 0.5427], ["Si", 0.6669, 0.6674, 0.5433], ["Si", 0.8329, 0.9994, 0.5438], ["Si", 0.6675, 0.1669, 0.5435], ["Si", 0.8335, 0.5005, 0.5432], ["Si", 0.9999, 0.8339, 0.5421], ["Si", 0.0004, 0.3338, 0.5431], ["C", 0.1667, 0.5, 0.5295], ["C", 0.3333, 0.8333, 0.5295], ["C", 0.1667, 1.0, 0.5295], ["C", 0.3333, 0.3333, 0.5295], ["C", 0.5, 0.6667, 0.5295], ["C", 0.5, 0.1667, 0.5295], ["C", 0.6667, 0.5, 0.5295], ["C", 0.8333, 0.8333, 0.5295], ["C", 0.6667, 1.0, 0.5295], ["C", 0.8333, 0.3333, 0.5295], ["C", 0.0, 0.6667, 0.5295], ["C", 0.0, 0.1667, 0.5295], ["Si", 0.1667, 0.5, 0.4882], ["Si", 0.3333, 0.8333, 0.4882], ["Si", 0.1667, 1.0, 0.4882], ["Si", 0.3333, 0.3333, 0.4882], ["Si", 0.5, 0.6667, 0.4882], ["Si", 0.5, 0.1667, 0.4882], ["Si", 0.6667, 0.5, 0.4882], ["Si", 0.8333, 0.8333, 0.4882], ["Si", 0.6667, 1.0, 0.4882], ["Si", 0.8333, 0.3333, 0.4882], ["Si", 0.0, 0.6667, 0.4882], ["Si", 0.0, 0.1667, 0.4882], ["C", 0.1667, 0.6667, 0.4744], ["C", 0.3333, 0.0, 0.4744], ["C", 0.1667, 0.1667, 0.4744], ["C", 0.3333, 0.5, 0.4744], ["C", 0.5, 0.8333, 0.4744], ["C", 0.5, 0.3333, 0.4744], ["C", 0.6667, 0.6667, 0.4744], ["C", 0.8333, 0.0, 0.4744], ["C", 0.6667, 0.1667, 0.4744], ["C", 0.8333, 0.5, 0.4744], ["C", 0.0, 0.8333, 0.4744], ["C", 0.0, 0.3333, 0.4744], ["Si", 0.1667, 0.6667, 0.4332], ["Si", 0.3333, 0.0, 0.4332], ["Si", 0.1667, 0.1667, 0.4332], ["Si", 0.3333, 0.5, 0.4332], ["Si", 0.5, 0.8333, 0.4332], ["Si", 0.5, 0.3333, 0.4332], ["Si", 0.6667, 0.6667, 0.4332], ["Si", 0.8333, 0.0, 0.4332], ["Si", 0.6667, 0.1667, 0.4332], ["Si", 0.8333, 0.5, 0.4332], ["Si", 0.0, 0.8333, 0.4332], ["Si", 0.0, 0.3333, 0.4332], ["C", 1.0, 0.5, 0.4196], ["C", 0.1667, 0.8333, 0.4196], ["C", 0.0, 0.0, 0.4196], ["C", 0.1667, 0.3333, 0.4196], ["C", 0.3333, 0.6667, 0.4196], ["C", 0.3333, 0.1667, 0.4196], ["C", 0.5, 0.5, 0.4196], ["C", 0.6667, 0.8333, 0.4196], ["C", 0.5, 1.0, 0.4196], ["C", 0.6667, 0.3333, 0.4196], ["C", 0.8333, 0.6667, 0.4196], ["C", 0.8333, 0.1667, 0.4196], ["Si", 1.0, 0.5, 0.3783], ["Si", 0.1667, 0.8333, 0.3783], ["Si", 0.0, 0.0, 0.3783], ["Si", 0.1667, 0.3333, 0.3783], ["Si", 0.3333, 0.6667, 0.3783], ["Si", 0.3333, 0.1667, 0.3783], ["Si", 0.5, 0.5, 0.3783], ["Si", 0.6667, 0.8333, 0.3783], ["Si", 0.5, 1.0, 0.3783], ["Si", 0.6667, 0.3333, 0.3783], ["Si", 0.8333, 0.6667, 0.3783], ["Si", 0.8333, 0.1667, 0.3783], ["C", 0.1667, 0.6667, 0.3645], ["C", 0.3333, 0.0, 0.3645], ["C", 0.1667, 0.1667, 0.3645], ["C", 0.3333, 0.5, 0.3645], ["C", 0.5, 0.8333, 0.3645], ["C", 0.5, 0.3333, 0.3645], ["C", 0.6667, 0.6667, 0.3645], ["C", 0.8333, 0.0, 0.3645], ["C", 0.6667, 0.1667, 0.3645], ["C", 0.8333, 0.5, 0.3645], ["C", 0.0, 0.8333, 0.3645], ["C", 0.0, 0.3333, 0.3645], ["H", 0.1667, 0.6667, 0.3411], ["H", 0.3333, 0.0, 0.3411], ["H", 0.1667, 0.1667, 0.3411], ["H", 0.3333, 0.5, 0.3411], ["H", 0.5, 0.8333, 0.3411], ["H", 0.5, 0.3333, 0.3411], ["H", 0.6667, 0.6667, 0.3411], ["H", 0.8333, 0.0, 0.3411], ["H", 0.6667, 0.1667, 0.3411], ["H", 0.8333, 0.5, 0.3411], ["H", 0.0, 0.8333, 0.3411], ["H", 0.0, 0.3333, 0.3411], ["Si", 0.9926, 0.4959, 0.9983], ["Si", 0.1606, 0.8303, 0.0005], ["Si", 0.01, 0.007, 1.0], ["Si", 0.1586, 0.333, 0.003], ["Si", 0.3286, 0.663, 0.9991], ["Si", 0.3336, 0.1756, 0.0004], ["Si", 0.4959, 0.5063, 0.0002], ["Si", 0.6699, 0.8375, 0.001], ["Si", 0.4933, 0.0024, 0.9993], ["Si", 0.6638, 0.3343, 0.9997], ["Si", 0.829, 0.6713, 0.0008], ["Si", 0.828, 0.1688, 0.9996], ["C", 0.1631, 0.6642, 0.0125], ["C", 0.3273, 0.002, 0.013], ["C", 0.1677, 0.171, 0.0153], ["C", 0.3283, 0.5, 0.0145], ["C", 0.4983, 0.8343, 0.0118], ["C", 0.5005, 0.3396, 0.0133], ["C", 0.6645, 0.6699, 0.0145], ["C", 0.8374, 0.0044, 0.0125], ["C", 0.661, 0.1661, 0.0139], ["C", 0.831, 0.5042, 0.0128], ["C", 0.9973, 0.835, 0.0139], ["C", 0.9933, 0.3339, 0.0146], ["Si", 0.1658, 0.6655, 0.0544], ["Si", 0.3324, 0.0006, 0.0547], ["Si", 0.1668, 0.1671, 0.0557], ["Si", 0.3325, 0.5001, 0.0553], ["Si", 0.4997, 0.8335, 0.0544], ["Si", 0.5002, 0.3344, 0.0548], ["Si", 0.6664, 0.667, 0.0554], ["Si", 0.8345, 0.0011, 0.0546], ["Si", 0.6655, 0.1665, 0.0548], ["Si", 0.8331, 0.5008, 0.0545], ["Si", 0.9995, 0.8336, 0.0552], ["Si", 0.9984, 0.3336, 0.0552], ["C", 0.1667, 0.5, 0.0686], ["C", 0.3333, 0.8333, 0.0686], ["C", 0.1667, 1.0, 0.0686], ["C", 0.3333, 0.3333, 0.0686], ["C", 0.5, 0.6667, 0.0686], ["C", 0.5, 0.1667, 0.0686], ["C", 0.6667, 0.5, 0.0686], ["C", 0.8333, 0.8333, 0.0686], ["C", 0.6667, 1.0, 0.0686], ["C", 0.8333, 0.3333, 0.0686], ["C", 0.0, 0.6667, 0.0686], ["C", 0.0, 0.1667, 0.0686], ["Si", 0.1667, 0.5, 0.1099], ["Si", 0.3333, 0.8333, 0.1099], ["Si", 0.1667, 1.0, 0.1099], ["Si", 0.3333, 0.3333, 0.1099], ["Si", 0.5, 0.6667, 0.1099], ["Si", 0.5, 0.1667, 0.1099], ["Si", 0.6667, 0.5, 0.1099], ["Si", 0.8333, 0.8333, 0.1099], ["Si", 0.6667, 1.0, 0.1099], ["Si", 0.8333, 0.3333, 0.1099], ["Si", 0.0, 0.6667, 0.1099], ["Si", 0.0, 0.1667, 0.1099], ["C", 0.1667, 0.6667, 0.1237], ["C", 0.3333, 0.0, 0.1237], ["C", 0.1667, 0.1667, 0.1237], ["C", 0.3333, 0.5, 0.1237], ["C", 0.5, 0.8333, 0.1237], ["C", 0.5, 0.3333, 0.1237], ["C", 0.6667, 0.6667, 0.1237], ["C", 0.8333, 0.0, 0.1237], ["C", 0.6667, 0.1667, 0.1237], ["C", 0.8333, 0.5, 0.1237], ["C", 0.0, 0.8333, 0.1237], ["C", 0.0, 0.3333, 0.1237], ["Si", 0.1667, 0.6667, 0.1649], ["Si", 0.3333, 0.0, 0.1649], ["Si", 0.1667, 0.1667, 0.1649], ["Si", 0.3333, 0.5, 0.1649], ["Si", 0.5, 0.8333, 0.1649], ["Si", 0.5, 0.3333, 0.1649], ["Si", 0.6667, 0.6667, 0.1649], ["Si", 0.8333, 0.0, 0.1649], ["Si", 0.6667, 0.1667, 0.1649], ["Si", 0.8333, 0.5, 0.1649], ["Si", 0.0, 0.8333, 0.1649], ["Si", 0.0, 0.3333, 0.1649], ["C", 1.0, 0.5, 0.1785], ["C", 0.1667, 0.8333, 0.1785], ["C", 0.0, 0.0, 0.1785], ["C", 0.1667, 0.3333, 0.1785], ["C", 0.3333, 0.6667, 0.1785], ["C", 0.3333, 0.1667, 0.1785], ["C", 0.5, 0.5, 0.1785], ["C", 0.6667, 0.8333, 0.1785], ["C", 0.5, 1.0, 0.1785], ["C", 0.6667, 0.3333, 0.1785], ["C", 0.8333, 0.6667, 0.1785], ["C", 0.8333, 0.1667, 0.1785], ["Si", 1.0, 0.5, 0.2198], ["Si", 0.1667, 0.8333, 0.2198], ["Si", 0.0, 0.0, 0.2198], ["Si", 0.1667, 0.3333, 0.2198], ["Si", 0.3333, 0.6667, 0.2198], ["Si", 0.3333, 0.1667, 0.2198], ["Si", 0.5, 0.5, 0.2198], ["Si", 0.6667, 0.8333, 0.2198], ["Si", 0.5, 1.0, 0.2198], ["Si", 0.6667, 0.3333, 0.2198], ["Si", 0.8333, 0.6667, 0.2198], ["Si", 0.8333, 0.1667, 0.2198], ["C", 0.1667, 0.6667, 0.2336], ["C", 0.3333, 0.0, 0.2336], ["C", 0.1667, 0.1667, 0.2336], ["C", 0.3333, 0.5, 0.2336], ["C", 0.5, 0.8333, 0.2336], ["C", 0.5, 0.3333, 0.2336], ["C", 0.6667, 0.6667, 0.2336], ["C", 0.8333, 0.0, 0.2336], ["C", 0.6667, 0.1667, 0.2336], ["C", 0.8333, 0.5, 0.2336], ["C", 0.0, 0.8333, 0.2336], ["C", 0.0, 0.3333, 0.2336], ["H", 0.1667, 0.6667, 0.2569], ["H", 0.3333, 0.0, 0.2569], ["H", 0.1667, 0.1667, 0.2569], ["H", 0.3333, 0.5, 0.2569], ["H", 0.5, 0.8333, 0.2569], ["H", 0.5, 0.3333, 0.2569], ["H", 0.6667, 0.6667, 0.2569], ["H", 0.8333, 0.0, 0.2569], ["H", 0.6667, 0.1667, 0.2569], ["H", 0.8333, 0.5, 0.2569], ["H", 0.0, 0.8333, 0.2569], ["H", 0.0, 0.3333, 0.2569], ["O", 0.2699, 0.0081, 0.9226], ["O", 0.8827, 0.88, 0.9251], ["O", 0.1572, 0.6696, 0.6801], ["O", 0.1982, 0.9583, 0.7184], ["Ta", 0.0787, 0.8847, 0.9338], ["O", 0.5008, 0.5178, 0.6332], ["O", 0.9946, 0.7187, 0.8113], ["O", 0.6697, 0.5379, 0.8647], ["Ta", 0.992, 0.2113, 0.8781], ["Ta", 0.5297, 0.6483, 0.666], ["Ta", 0.1094, 0.6315, 0.8213], ["O", 0.2666, 0.5953, 0.8321], ["O", 0.6018, 0.1166, 0.7681], ["P", 0.2403, 0.1765, 0.8414], ["P", 0.8563, 0.2004, 0.6675], ["O", 0.9067, 0.7673, 0.8576], ["O", 0.6694, 0.2771, 0.7234], ["O", 0.8496, 0.0629, 0.6826], ["O", 0.2948, 0.1823, 0.8111], ["O", 0.9668, 0.4227, 0.8221], ["O", 0.6395, 0.3283, 0.6325], ["O", 0.6249, 0.1561, 0.9182], ["O", 0.7845, 0.3842, 0.8598], ["O", 0.3305, 0.0313, 0.77], ["P", 0.0075, 0.8316, 0.6463], ["O", 0.088, 0.1415, 0.908], ["O", 0.1354, 0.3936, 0.8726], ["O", 0.4831, 0.829, 0.9243], ["O", 0.0208, 0.5104, 0.6328], ["O", 0.4684, 0.0002, 0.9643], ["O", 0.3234, 0.4172, 0.9228], ["O", 0.5636, 0.3859, 0.8189], ["Ta", 0.4549, 0.9883, 0.9223], ["O", 0.8681, 0.1696, 0.634], ["O", 0.138, 0.3141, 0.9671], ["O", 0.5972, 0.5498, 0.6878], ["O", 0.5001, 0.0558, 0.6362], ["O", 0.639, 0.6731, 0.9224], ["O", 0.0852, 0.1416, 0.8478], ["Ta", 0.504, 0.2063, 0.7927], ["O", 0.8195, 0.8971, 0.7249], ["P", 0.3456, 0.9765, 0.8504], ["P", 0.5047, 0.1999, 0.6479], ["O", 0.4022, 0.625, 0.89], ["O", 0.4973, 0.2358, 0.6788], ["O", 0.818, 0.1758, 0.9646], ["O", 0.2539, 0.0538, 0.8594], ["O", 0.3715, 0.3265, 0.719], ["O", 0.1137, 0.5886, 0.7813], ["O", 0.3252, 0.6628, 0.6336], ["O", 0.8234, 0.6967, 0.9635], ["O", 0.6974, 0.0501, 0.725], ["O", 0.1344, 0.8095, 0.965], ["P", 0.7436, 0.9487, 0.7067], ["O", 0.3354, 0.206, 0.9649], ["O", 0.6067, 0.8311, 0.6908], ["O", 0.2569, 0.7979, 0.7409], ["Ta", 0.4384, 0.6256, 0.9329], ["O", 0.5203, 0.3142, 0.7619], ["P", 0.3076, 0.9603, 0.7403], ["Ta", 0.0902, 0.7346, 0.7112], ["O", 0.9699, 0.7504, 0.7464], ["O", 0.0048, 0.9688, 0.6343], ["O", 0.3625, 0.1828, 0.633], ["O", 0.6882, 0.8357, 0.9641], ["O", 0.2504, 0.8346, 0.8352], ["O", 0.6705, 0.3295, 0.9646], ["Ta", 0.5519, 0.3855, 0.7158], ["O", 0.5057, 0.5788, 0.8335], ["O", 0.7071, 0.2565, 0.8113], ["O", 0.9662, 0.4672, 0.9633], ["O", 0.0376, 0.6065, 0.8621], ["O", 0.3337, 0.3236, 0.8578], ["Ta", 0.8708, 0.5822, 0.8787], ["O", 0.9096, 0.2588, 0.9092], ["O", 0.0736, 0.5502, 0.7289], ["O", 0.8613, 0.4937, 0.7611], ["P", 0.759, 0.7716, 0.9433], ["O", 0.65, 0.8052, 0.6356], ["Ta", 0.8095, 0.3204, 0.9378], ["O", 0.7435, 0.6492, 0.8142], ["P", 0.9025, 0.7831, 0.8239], ["O", 0.1444, 0.8372, 0.6321], ["O", 0.4567, 0.0326, 0.7226], ["O", 0.4004, 0.9536, 0.8797], ["P", 0.8403, 0.6016, 0.7401], ["O", 0.8456, 0.1922, 0.8498], ["P", 0.6199, 0.5305, 0.833], ["O", 0.8158, 0.4702, 0.9139], ["O", 0.1772, 0.3685, 0.6335], ["O", 0.4642, 0.0773, 0.8305], ["P", 0.8192, 0.311, 0.8347], ["O", 0.7271, 0.2102, 0.6729], ["O", 0.8688, 0.6974, 0.6331], ["O", 0.0143, 0.8253, 0.6784], ["O", 0.4952, 0.5372, 0.9658], ["P", 0.0056, 0.4763, 0.7578], ["Ta", 0.3351, 0.5122, 0.8575], ["Ta", 0.1644, 0.5102, 0.6604], ["O", 0.8735, 0.5801, 0.7081], ["P", 0.6154, 0.1272, 0.7352], ["O", 0.3408, 0.5545, 0.6809], ["Ta", 0.2103, 0.2385, 0.94], ["O", 0.324, 0.6445, 0.9633], ["O", 0.0547, 0.0203, 0.9648], ["O", 0.0093, 0.7365, 0.908], ["O", 0.9665, 0.3263, 0.7624], ["O", 0.927, 0.9197, 0.8123], ["O", 0.6835, 0.5618, 0.7424], ["O", 0.0025, 0.3313, 0.6772]]}, "structure_after_r2scan": {"lattice_angstrom": [[9.228, 5.328, 0.0], [-9.228, 5.328, 0.0], [0.0, 0.0, 45.822]], "sites_fractional": [["Si", 0.0043, 0.5012, 0.598], ["Si", 0.1663, 0.8334, 0.5957], ["Si", 0.0013, 0.9969, 0.5983], ["Si", 0.1712, 0.3407, 0.5985], ["Si", 0.3326, 0.6675, 0.5981], ["Si", 0.3368, 0.1706, 0.5972], ["Si", 0.5009, 0.5034, 0.5979], ["Si", 0.664, 0.8279, 0.6009], ["Si", 0.5015, 0.0081, 0.5997], ["Si", 0.666, 0.3355, 0.5969], ["Si", 0.8375, 0.6705, 0.597], ["Si", 0.8415, 0.1687, 0.5985], ["C", 0.1677, 0.6686, 0.5835], ["C", 0.3346, 0.0019, 0.5844], ["C", 0.1673, 0.1681, 0.5862], ["C", 0.3364, 0.5036, 0.5834], ["C", 0.5016, 0.8387, 0.5867], ["C", 0.5008, 0.3363, 0.5834], ["C", 0.6696, 0.6677, 0.5844], ["C", 0.8333, 0.9971, 0.5861], ["C", 0.6714, 0.1691, 0.5854], ["C", 0.8349, 0.5013, 0.5854], ["C", 0.0015, 0.8347, 0.5825], ["C", 0.0023, 0.3345, 0.5838], ["Si", 0.1669, 0.6666, 0.5429], ["Si", 0.3338, 1.0, 0.5431], ["Si", 0.1666, 0.167, 0.5437], ["Si", 0.3337, 0.5006, 0.543], ["Si", 0.5004, 0.8347, 0.5442], ["Si", 0.4999, 0.3342, 0.5428], ["Si", 0.6671, 0.667, 0.5434], ["Si", 0.833, 0.9987, 0.544], ["Si", 0.6677, 0.1665, 0.5436], ["Si", 0.8334, 0.5, 0.5434], ["Si", 0.9998, 0.8335, 0.5423], ["Si", 0.0005, 0.3336, 0.5431], ["C", 0.1667, 0.5, 0.5295], ["C", 0.3333, 0.8333, 0.5295], ["C", 0.1667, 1.0, 0.5295], ["C", 0.3333, 0.3333, 0.5295], ["C", 0.5, 0.6667, 0.5295], ["C", 0.5, 0.1667, 0.5295], ["C", 0.6667, 0.5, 0.5295], ["C", 0.8333, 0.8333, 0.5295], ["C", 0.6667, 1.0, 0.5295], ["C", 0.8333, 0.3333, 0.5295], ["C", 0.0, 0.6667, 0.5295], ["C", 0.0, 0.1667, 0.5295], ["Si", 0.1667, 0.5, 0.4882], ["Si", 0.3333, 0.8333, 0.4882], ["Si", 0.1667, 1.0, 0.4882], ["Si", 0.3333, 0.3333, 0.4882], ["Si", 0.5, 0.6667, 0.4882], ["Si", 0.5, 0.1667, 0.4882], ["Si", 0.6667, 0.5, 0.4882], ["Si", 0.8333, 0.8333, 0.4882], ["Si", 0.6667, 1.0, 0.4882], ["Si", 0.8333, 0.3333, 0.4882], ["Si", 0.0, 0.6667, 0.4882], ["Si", 0.0, 0.1667, 0.4882], ["C", 0.1667, 0.6667, 0.4744], ["C", 0.3333, 0.0, 0.4744], ["C", 0.1667, 0.1667, 0.4744], ["C", 0.3333, 0.5, 0.4744], ["C", 0.5, 0.8333, 0.4744], ["C", 0.5, 0.3333, 0.4744], ["C", 0.6667, 0.6667, 0.4744], ["C", 0.8333, 0.0, 0.4744], ["C", 0.6667, 0.1667, 0.4744], ["C", 0.8333, 0.5, 0.4744], ["C", 0.0, 0.8333, 0.4744], ["C", 0.0, 0.3333, 0.4744], ["Si", 0.1667, 0.6667, 0.4332], ["Si", 0.3333, 0.0, 0.4332], ["Si", 0.1667, 0.1667, 0.4332], ["Si", 0.3333, 0.5, 0.4332], ["Si", 0.5, 0.8333, 0.4332], ["Si", 0.5, 0.3333, 0.4332], ["Si", 0.6667, 0.6667, 0.4332], ["Si", 0.8333, 0.0, 0.4332], ["Si", 0.6667, 0.1667, 0.4332], ["Si", 0.8333, 0.5, 0.4332], ["Si", 0.0, 0.8333, 0.4332], ["Si", 0.0, 0.3333, 0.4332], ["C", 1.0, 0.5, 0.4196], ["C", 0.1667, 0.8333, 0.4196], ["C", 0.0, 0.0, 0.4196], ["C", 0.1667, 0.3333, 0.4196], ["C", 0.3333, 0.6667, 0.4196], ["C", 0.3333, 0.1667, 0.4196], ["C", 0.5, 0.5, 0.4196], ["C", 0.6667, 0.8333, 0.4196], ["C", 0.5, 1.0, 0.4196], ["C", 0.6667, 0.3333, 0.4196], ["C", 0.8333, 0.6667, 0.4196], ["C", 0.8333, 0.1667, 0.4196], ["Si", 1.0, 0.5, 0.3783], ["Si", 0.1667, 0.8333, 0.3783], ["Si", 0.0, 0.0, 0.3783], ["Si", 0.1667, 0.3333, 0.3783], ["Si", 0.3333, 0.6667, 0.3783], ["Si", 0.3333, 0.1667, 0.3783], ["Si", 0.5, 0.5, 0.3783], ["Si", 0.6667, 0.8333, 0.3783], ["Si", 0.5, 1.0, 0.3783], ["Si", 0.6667, 0.3333, 0.3783], ["Si", 0.8333, 0.6667, 0.3783], ["Si", 0.8333, 0.1667, 0.3783], ["C", 0.1667, 0.6667, 0.3645], ["C", 0.3333, 0.0, 0.3645], ["C", 0.1667, 0.1667, 0.3645], ["C", 0.3333, 0.5, 0.3645], ["C", 0.5, 0.8333, 0.3645], ["C", 0.5, 0.3333, 0.3645], ["C", 0.6667, 0.6667, 0.3645], ["C", 0.8333, 0.0, 0.3645], ["C", 0.6667, 0.1667, 0.3645], ["C", 0.8333, 0.5, 0.3645], ["C", 0.0, 0.8333, 0.3645], ["C", 0.0, 0.3333, 0.3645], ["H", 0.1667, 0.6667, 0.3411], ["H", 0.3333, 0.0, 0.3411], ["H", 0.1667, 0.1667, 0.3411], ["H", 0.3333, 0.5, 0.3411], ["H", 0.5, 0.8333, 0.3411], ["H", 0.5, 0.3333, 0.3411], ["H", 0.6667, 0.6667, 0.3411], ["H", 0.8333, 0.0, 0.3411], ["H", 0.6667, 0.1667, 0.3411], ["H", 0.8333, 0.5, 0.3411], ["H", 0.0, 0.8333, 0.3411], ["H", 0.0, 0.3333, 0.3411], ["Si", 0.9934, 0.4914, 0.9983], ["Si", 0.1601, 0.8279, 0.9997], ["Si", 0.0091, 0.0028, 0.9999], ["Si", 0.159, 0.3296, 0.003], ["Si", 0.3288, 0.6591, 0.9987], ["Si", 0.3341, 0.1707, 0.0006], ["Si", 0.496, 0.5015, 0.0005], ["Si", 0.6706, 0.8332, 0.0008], ["Si", 0.4939, 0.9976, 0.9986], ["Si", 0.6652, 0.3293, 0.9991], ["Si", 0.8283, 0.6657, 0.0008], ["Si", 0.8288, 0.1633, 0.0004], ["C", 0.1634, 0.662, 0.0119], ["C", 0.328, 0.9981, 0.0127], ["C", 0.1679, 0.1675, 0.0153], ["C", 0.3284, 0.4967, 0.0145], ["C", 0.4989, 0.8306, 0.0115], ["C", 0.5016, 0.3354, 0.0131], ["C", 0.6644, 0.6657, 0.0146], ["C", 0.837, 0.9998, 0.0129], ["C", 0.6611, 0.1618, 0.0138], ["C", 0.8312, 0.4997, 0.0126], ["C", 0.9966, 0.8309, 0.0137], ["C", 0.994, 0.3303, 0.0149], ["Si", 0.1658, 0.6652, 0.0541], ["Si", 0.3323, 0.9998, 0.0545], ["Si", 0.1668, 0.1665, 0.0557], ["Si", 0.3324, 0.4995, 0.0553], ["Si", 0.4998, 0.8328, 0.0541], ["Si", 0.5006, 0.3338, 0.0547], ["Si", 0.6663, 0.6663, 0.0554], ["Si", 0.8345, 0.0002, 0.0547], ["Si", 0.6653, 0.1656, 0.0547], ["Si", 0.8331, 0.4999, 0.0544], ["Si", 0.9993, 0.833, 0.055], ["Si", 0.9986, 0.333, 0.0553], ["C", 0.1667, 0.5, 0.0686], ["C", 0.3333, 0.8333, 0.0686], ["C", 0.1667, 1.0, 0.0686], ["C", 0.3333, 0.3333, 0.0686], ["C", 0.5, 0.6667, 0.0686], ["C", 0.5, 0.1667, 0.0686], ["C", 0.6667, 0.5, 0.0686], ["C", 0.8333, 0.8333, 0.0686], ["C", 0.6667, 1.0, 0.0686], ["C", 0.8333, 0.3333, 0.0686], ["C", 0.0, 0.6667, 0.0686], ["C", 0.0, 0.1667, 0.0686], ["Si", 0.1667, 0.5, 0.1099], ["Si", 0.3333, 0.8333, 0.1099], ["Si", 0.1667, 1.0, 0.1099], ["Si", 0.3333, 0.3333, 0.1099], ["Si", 0.5, 0.6667, 0.1099], ["Si", 0.5, 0.1667, 0.1099], ["Si", 0.6667, 0.5, 0.1099], ["Si", 0.8333, 0.8333, 0.1099], ["Si", 0.6667, 1.0, 0.1099], ["Si", 0.8333, 0.3333, 0.1099], ["Si", 0.0, 0.6667, 0.1099], ["Si", 0.0, 0.1667, 0.1099], ["C", 0.1667, 0.6667, 0.1237], ["C", 0.3333, 0.0, 0.1237], ["C", 0.1667, 0.1667, 0.1237], ["C", 0.3333, 0.5, 0.1237], ["C", 0.5, 0.8333, 0.1237], ["C", 0.5, 0.3333, 0.1237], ["C", 0.6667, 0.6667, 0.1237], ["C", 0.8333, 0.0, 0.1237], ["C", 0.6667, 0.1667, 0.1237], ["C", 0.8333, 0.5, 0.1237], ["C", 0.0, 0.8333, 0.1237], ["C", 0.0, 0.3333, 0.1237], ["Si", 0.1667, 0.6667, 0.1649], ["Si", 0.3333, 0.0, 0.1649], ["Si", 0.1667, 0.1667, 0.1649], ["Si", 0.3333, 0.5, 0.1649], ["Si", 0.5, 0.8333, 0.1649], ["Si", 0.5, 0.3333, 0.1649], ["Si", 0.6667, 0.6667, 0.1649], ["Si", 0.8333, 0.0, 0.1649], ["Si", 0.6667, 0.1667, 0.1649], ["Si", 0.8333, 0.5, 0.1649], ["Si", 0.0, 0.8333, 0.1649], ["Si", 0.0, 0.3333, 0.1649], ["C", 1.0, 0.5, 0.1785], ["C", 0.1667, 0.8333, 0.1785], ["C", 0.0, 0.0, 0.1785], ["C", 0.1667, 0.3333, 0.1785], ["C", 0.3333, 0.6667, 0.1785], ["C", 0.3333, 0.1667, 0.1785], ["C", 0.5, 0.5, 0.1785], ["C", 0.6667, 0.8333, 0.1785], ["C", 0.5, 1.0, 0.1785], ["C", 0.6667, 0.3333, 0.1785], ["C", 0.8333, 0.6667, 0.1785], ["C", 0.8333, 0.1667, 0.1785], ["Si", 1.0, 0.5, 0.2198], ["Si", 0.1667, 0.8333, 0.2198], ["Si", 0.0, 0.0, 0.2198], ["Si", 0.1667, 0.3333, 0.2198], ["Si", 0.3333, 0.6667, 0.2198], ["Si", 0.3333, 0.1667, 0.2198], ["Si", 0.5, 0.5, 0.2198], ["Si", 0.6667, 0.8333, 0.2198], ["Si", 0.5, 1.0, 0.2198], ["Si", 0.6667, 0.3333, 0.2198], ["Si", 0.8333, 0.6667, 0.2198], ["Si", 0.8333, 0.1667, 0.2198], ["C", 0.1667, 0.6667, 0.2336], ["C", 0.3333, 0.0, 0.2336], ["C", 0.1667, 0.1667, 0.2336], ["C", 0.3333, 0.5, 0.2336], ["C", 0.5, 0.8333, 0.2336], ["C", 0.5, 0.3333, 0.2336], ["C", 0.6667, 0.6667, 0.2336], ["C", 0.8333, 0.0, 0.2336], ["C", 0.6667, 0.1667, 0.2336], ["C", 0.8333, 0.5, 0.2336], ["C", 0.0, 0.8333, 0.2336], ["C", 0.0, 0.3333, 0.2336], ["H", 0.1667, 0.6667, 0.2569], ["H", 0.3333, 0.0, 0.2569], ["H", 0.1667, 0.1667, 0.2569], ["H", 0.3333, 0.5, 0.2569], ["H", 0.5, 0.8333, 0.2569], ["H", 0.5, 0.3333, 0.2569], ["H", 0.6667, 0.6667, 0.2569], ["H", 0.8333, 0.0, 0.2569], ["H", 0.6667, 0.1667, 0.2569], ["H", 0.8333, 0.5, 0.2569], ["H", 0.0, 0.8333, 0.2569], ["H", 0.0, 0.3333, 0.2569], ["O", 0.2838, 0.9938, 0.921], ["O", 0.8814, 0.8649, 0.9248], ["O", 0.1633, 0.6653, 0.6799], ["O", 0.2105, 0.9462, 0.7188], ["Ta", 0.0866, 0.8854, 0.9311], ["O", 0.5023, 0.5118, 0.6332], ["O", 0.9751, 0.6504, 0.8133], ["O", 0.6931, 0.5236, 0.8641], ["Ta", 0.998, 0.1819, 0.8797], ["Ta", 0.5375, 0.6398, 0.6664], ["Ta", 0.1196, 0.5955, 0.8217], ["O", 0.2771, 0.5616, 0.8319], ["O", 0.6161, 0.1064, 0.768], ["P", 0.2518, 0.1533, 0.8424], ["P", 0.8596, 0.1927, 0.6671], ["O", 0.9331, 0.753, 0.8576], ["O", 0.6734, 0.2625, 0.7227], ["O", 0.8566, 0.0549, 0.6813], ["O", 0.3156, 0.1732, 0.8123], ["O", 0.982, 0.3861, 0.8233], ["O", 0.6387, 0.3224, 0.6328], ["O", 0.635, 0.1443, 0.9174], ["O", 0.8012, 0.3637, 0.8603], ["O", 0.3432, 0.0161, 0.7703], ["P", 0.0096, 0.8281, 0.6466], ["O", 0.0995, 0.1071, 0.909], ["O", 0.1413, 0.3637, 0.8738], ["O", 0.4875, 0.8146, 0.9241], ["O", 0.0211, 0.5044, 0.6329], ["O", 0.4716, 0.9911, 0.9635], ["O", 0.319, 0.4008, 0.9232], ["O", 0.5966, 0.3827, 0.817], ["Ta", 0.4629, 0.9757, 0.9213], ["O", 0.8715, 0.1664, 0.6335], ["O", 0.1368, 0.3098, 0.9673], ["O", 0.604, 0.5381, 0.6877], ["O", 0.4991, 0.0498, 0.636], ["O", 0.6377, 0.6607, 0.9227], ["O", 0.0963, 0.1196, 0.8483], ["Ta", 0.5174, 0.1921, 0.7928], ["O", 0.8397, 0.895, 0.7238], ["P", 0.3521, 0.9472, 0.8488], ["P", 0.504, 0.1929, 0.6478], ["O", 0.4074, 0.6078, 0.8899], ["O", 0.4968, 0.2232, 0.6791], ["O", 0.8203, 0.1628, 0.9653], ["O", 0.26, 0.0236, 0.858], ["O", 0.3789, 0.3229, 0.7201], ["O", 0.1186, 0.5584, 0.7813], ["O", 0.3195, 0.6574, 0.6331], ["O", 0.8167, 0.6803, 0.9637], ["O", 0.7115, 0.0422, 0.7247], ["O", 0.1336, 0.8119, 0.9642], ["P", 0.758, 0.9422, 0.7063], ["O", 0.336, 0.1964, 0.9647], ["O", 0.6191, 0.8215, 0.6916], ["O", 0.2622, 0.7812, 0.7415], ["Ta", 0.4363, 0.6107, 0.933], ["O", 0.5276, 0.2958, 0.7618], ["P", 0.3181, 0.944, 0.7409], ["Ta", 0.096, 0.7245, 0.7115], ["O", 0.9753, 0.7329, 0.7477], ["O", 0.0064, 0.9652, 0.6346], ["O", 0.3632, 0.179, 0.6331], ["O", 0.6933, 0.8293, 0.9641], ["O", 0.2528, 0.8047, 0.8335], ["O", 0.6752, 0.3197, 0.9639], ["Ta", 0.5564, 0.3734, 0.7159], ["O", 0.5128, 0.5506, 0.8352], ["O", 0.7183, 0.2288, 0.8129], ["O", 0.9692, 0.4572, 0.9634], ["O", 0.0587, 0.5812, 0.8637], ["O", 0.3448, 0.2952, 0.8606], ["Ta", 0.8914, 0.5645, 0.8784], ["O", 0.9243, 0.2372, 0.9112], ["O", 0.0808, 0.5374, 0.7282], ["O", 0.8679, 0.4733, 0.7604], ["P", 0.7584, 0.759, 0.9435], ["O", 0.6489, 0.7991, 0.6356], ["Ta", 0.8154, 0.3051, 0.9383], ["O", 0.7535, 0.6587, 0.8161], ["P", 0.9253, 0.7582, 0.8237], ["O", 0.1452, 0.8335, 0.6319], ["O", 0.4668, 0.0126, 0.723], ["O", 0.4098, 0.9281, 0.878], ["P", 0.8475, 0.5847, 0.7403], ["O", 0.8506, 0.161, 0.852], ["P", 0.6387, 0.5206, 0.833], ["O", 0.8337, 0.457, 0.9136], ["O", 0.1793, 0.3634, 0.6332], ["O", 0.4689, 0.0465, 0.8284], ["P", 0.831, 0.2832, 0.8361], ["O", 0.728, 0.1977, 0.6728], ["O", 0.8698, 0.6949, 0.6334], ["O", 0.018, 0.82, 0.6786], ["O", 0.4939, 0.5265, 0.9658], ["P", 0.012, 0.4558, 0.7564], ["Ta", 0.3423, 0.4828, 0.8591], ["Ta", 0.1678, 0.505, 0.6597], ["O", 0.8807, 0.5695, 0.7079], ["P", 0.6255, 0.115, 0.735], ["O", 0.3469, 0.5481, 0.68], ["Ta", 0.2061, 0.2247, 0.9417], ["O", 0.3221, 0.6352, 0.963], ["O", 0.0532, 0.0171, 0.9647], ["O", 0.0191, 0.7282, 0.9082], ["O", 0.9711, 0.3042, 0.759], ["O", 0.9895, 0.898, 0.8095], ["O", 0.691, 0.5463, 0.7428], ["O", 0.0047, 0.3248, 0.6767]]}, "definitions": "The barrier for holes is the channel's valence edge less the insulator's, and that for electrons is the insulator's conduction edge less the channel's. By our own rule, the glass's valence edge passes over one filled level for every 20 anions, which in oxides usually puts it 0.2 to 0.7 eV under the highest, and with nitrogen can put it further. Its conduction edge passes over up to as many empty levels that are spread over fewer than ten atoms.", "run_times": ["r²SCAN and HSE06 on the channel's crystal (8 atoms): 8 s on 16 vCPUs (Intel Xeon).", "melt, quench and vibrations of the glass with PET-MAD, 6 runs (105 atoms): 805 to 1,474 s each on 4 vCPUs (AMD EPYC, Intel Xeon).", "r²SCAN relaxation of the glass in the DFT code, 6 runs (105 atoms): 225 to 546 s each on 16 vCPUs (AMD EPYC, Intel Xeon).", "levels of the glass in the DFT code, once with HSE06 and twice with dielectric-dependent PBE0, 6 runs (105 atoms): 241 to 330 s each on 16 vCPUs (AMD EPYC).", "melt and quench of the insulator on the channel with PET-MAD, 10 runs (278 atoms): 673 to 1,725 s each on 16 vCPUs (AMD EPYC, Intel Xeon).", "r²SCAN relaxation of the stack in the DFT code, 10 runs (374 atoms): 181 to 528 s each on 16 vCPUs (AMD EPYC, Intel Xeon)."]}